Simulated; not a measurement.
{"formula": "Pr(NH2SO3)3·2H2O", "space_group": "P-1", "property": "one free layer's structure and bands, and the energy to peel it off the crystal", "method": {"name": "r²SCAN+rVV10, with HSE06 for the gap that is marked so", "program": "our DFT code", "known_error": "In our tests its exfoliation energies lay within the wide scatter of measurements for three crystals and 35% under the one measurement for a fourth, the gaps of 11 monolayers were on average a fifth narrower than tunnelling spectra give on a substrate (which itself narrows them), and the ionisation energies of three dichalcogenides were within 0.15 eV of the usual values on a substrate, so that with the narrow gaps their affinities came out 0.4 to 0.6 eV too large, while wide-gap BN's ionisation energy was 1.5 eV too small. Those tests were all without HSE06."}, "notes": ["The layers touch through hydrogen atoms and may be held by hydrogen bonds, which hold none of the crystals in our tests.", "Here k is in the reciprocal vectors of the layer's cell.", "The band edges leave out the 4f levels of Pr, which may really lie in the gap and set the ionisation energy or the affinity.", "The layer's values leave out spin–orbit coupling.", "The shortest contact between the crystal's layers is N–H.", "The layer was relaxed with about 14 Å of vacuum between its images, keeping its symmetry, and wasn't tested for distortions or unstable vibrations. Its cell is converged to about 0.3% by its stress, with any steps made between relaxations in fixed cells.", "The space group and the ground state are the bulk crystal's, as are the sizes of the errors in the later notes, though their warnings about the method hold for the layer too.", "The remaining notes are on the crystal's structure and ground state.", "Pr is calculated as trivalent, with its 4f electrons held in the core, so their moment and levels are left out. Its PAW file is pslibrary's, regenerated with an added f projector that was set by agreement with VASP.", "Pr's filled 4f level can really lie above the anions' bands, and narrow the gap greatly.", "The gap in r²SCAN+rVV10 is usually too narrow, unless a real 4f level lies inside it."], "caution": "Some of these results are doubtful; see the notes after them.", "values": {"exfoliation_energy_meV_per_Å2": 30.5, "exfoliation_energy_meV_per_atom": 39, "exfoliation_energy_without_relaxing_the_layer_meV_per_Å2": 38.2, "layer_band_gap_eV": 5.82, "layer_gap_is_direct": null, "layer_least_direct_gap_eV": 5.84, "layer_least_direct_gap_at": "Γ", "layer_band_gap_hse06_eV": 6.84, "layer_ionisation_energy_eV": 7.1, "layer_electron_affinity_eV": 1.28, "layer_magnetic_order_without_4f_moments": "none", "layer_thickness_between_outermost_nuclei_Å": 7.66, "layer_strain_when_freed_percent": {"least": -2.5, "greatest": 2.1}, "layer_spacing_in_the_crystal_Å": 7.89, "shortest_contact_between_layers_Å": 1.83}, "structure": {"free_layer": {"layer_group_in_its_standard_setting": "p-1", "cell": {"a": 7.954, "b": 8.991, "gamma": 94.83}, "columns": ["element", "x", "y", "height_Å"], "atoms": [["Pr", 0.2668, 0.2267, -0.959], ["Pr", 0.7332, 0.7733, 0.959], ["N", 0.68, 0.5728, -3.287], ["N", 0.7699, 0.0654, -2.982], ["N", 0.2442, 0.7284, -1.342], ["N", 0.7559, 0.2716, 1.342], ["N", 0.2301, 0.9346, 2.982], ["N", 0.32, 0.4272, 3.287], ["H", 0.27, 0.1337, -3.828], ["H", 0.3102, 0.3041, -3.816], ["H", 0.6107, 0.6613, -3.463], ["H", 0.803, 0.6146, -3.213], ["H", 0.8626, 0.9945, -3.048], ["H", 0.8125, 0.1662, -2.598], ["H", 0.3411, 0.7638, -1.97], ["H", 0.1484, 0.5388, -1.513], ["H", 0.9749, 0.4358, -1.395], ["H", 0.2845, 0.7278, -0.374], ["H", 0.7155, 0.2722, 0.374], ["H", 0.0251, 0.5642, 1.395], ["H", 0.8516, 0.4612, 1.513], ["H", 0.6589, 0.2362, 1.97], ["H", 0.1875, 0.8338, 2.598], ["H", 0.1374, 0.0055, 3.048], ["H", 0.197, 0.3854, 3.213], ["H", 0.3893, 0.3387, 3.463], ["H", 0.6898, 0.6959, 3.816], ["H", 0.73, 0.8663, 3.828], ["S", 0.6106, 0.9927, -2.104], ["S", 0.6229, 0.4993, -1.848], ["S", 0.0833, 0.8323, -1.482], ["S", 0.9167, 0.1678, 1.482], ["S", 0.3771, 0.5007, 1.848], ["S", 0.3894, 0.0073, 2.104], ["O", 0.2289, 0.2254, -3.515], ["O", 0.5326, 0.8692, -2.877], ["O", 0.977, 0.7686, -2.545], ["O", 0.4519, 0.43, -2.075], ["O", 0.5051, 0.1174, -1.951], ["O", 0.147, 0.9858, -1.82], ["O", 0.7468, 0.3946, -1.521], ["O", 0.0973, 0.4351, -1.443], ["O", 0.6178, 0.6173, -0.826], ["O", 0.6679, 0.9458, -0.78], ["O", 0.0064, 0.8204, -0.152], ["O", 0.9936, 0.1796, 0.152], ["O", 0.3321, 0.0542, 0.78], ["O", 0.3822, 0.3827, 0.826], ["O", 0.9027, 0.5649, 1.443], ["O", 0.2532, 0.6054, 1.521], ["O", 0.853, 0.0142, 1.82], ["O", 0.4949, 0.8826, 1.951], ["O", 0.5481, 0.57, 2.075], ["O", 0.023, 0.2314, 2.545], ["O", 0.4674, 0.1308, 2.877], ["O", 0.7711, 0.7746, 3.515]], "relaxed_in": "r²SCAN+rVV10"}, "bulk_crystal": {"cell": {"a": 7.795, "b": 8.986, "c": 9.219, "alpha": 118.18, "beta": 94.38, "gamma": 92.04}, "sites": [["Pr", "2i", 0.2227, 0.3758, 0.2147], ["N", "2i", 0.2187, 0.9106, 0.2522], ["N", "2i", 0.2356, 0.3257, 0.6946], ["N", "2i", 0.3212, 0.8671, 0.7348], ["H", "2i", 0.1244, 0.9748, 0.3233], ["H", "2i", 0.1361, 0.2376, 0.624], ["H", "2i", 0.1933, 0.444, 0.7527], ["H", "2i", 0.2841, 0.0164, 0.1345], ["H", "2i", 0.3077, 0.0174, 0.9634], ["H", "2i", 0.3182, 0.8974, 0.3232], ["H", "2i", 0.3337, 0.3208, 0.8769], ["H", "2i", 0.3868, 0.7841, 0.7596], ["H", "2i", 0.394, 0.903, 0.6674], ["H", "2i", 0.4882, 0.6554, 0.0129], ["S", "2i", 0.1368, 0.7237, 0.1052], ["S", "2i", 0.1362, 0.7699, 0.6222], ["S", "2i", 0.3945, 0.3221, 0.585], ["O", "2i", 0.0302, 0.2416, 0.9502], ["O", "2i", 0.0362, 0.747, 0.7393], ["O", "2i", 0.0668, 0.8839, 0.5663], ["O", "2i", 0.1159, 0.6085, 0.1761], ["O", "2i", 0.1692, 0.6051, 0.4868], ["O", "2i", 0.2584, 0.6675, 0.9814], ["O", "2i", 0.3142, 0.0879, 0.084], ["O", "2i", 0.3223, 0.2853, 0.4193], ["O", "2i", 0.3865, 0.3388, 0.9851], ["O", "2i", 0.4809, 0.4936, 0.6794], ["O", "2i", 0.4999, 0.1897, 0.5783]], "relaxed_in": "r²SCAN+rVV10", "starting_structure": "a calculated one from the Open Quantum Materials Database"}}, "ground_state": {"method": "r²SCAN+rVV10", "program": "our DFT code", "energy_above_hull_meV_per_atom": 81, "magnetic_order_without_4f_moments": "none"}, "notes_on_the_results": {"notes": ["The layer changes its shape when it's freed, with atoms moving by up to 1.3 Å.", "The layer's gap comes out indirect, with its valence top at k = (0.5, −0.5) and its conduction bottom at Γ, but by under 0.1 eV, too little for the method to settle.", "In HSE06, by our DFT code, at the same positions and without spin–orbit coupling, the layer's gap is 6.84 eV, direct or nearly so. The crystal's gap in HSE06 is 7.43 eV.", "The lowest empty level lies so near the vacuum's that it may be a diffuse state, which spreads out from the layer's faces. Its depth, and so the gap and the affinity, can depend much on the functional."]}, "run_times": {"this_property": ["Our DFT code, r²SCAN+rVV10 single point, 14 runs (56 atoms): from 12 s to 23 s (both of those: 36 k-points) on 16 vCPUs (AMD EPYC), summing to 4.0 min.", "Our DFT code, r²SCAN+rVV10 relaxation in a fixed cell, 9 runs (56 atoms): from 38 s (36 k-points, 10 steps) to 80 s (36 k-points, 12 steps) on 16 vCPUs (AMD EPYC), summing to 7.4 min.", "Our DFT code, r²SCAN+rVV10 single point with band energies, 2 runs (56 atoms, 9 k-points, cell with vacuum): 44 s (bands at 28 k-points) and 61 s (bands at 41 k-points) on 16 vCPUs (AMD EPYC).", "Our DFT code, HSE06 single point with band energies (56 atoms, 4 k-points, bands at 1 k-point, cell with vacuum): 8.5 min on 32 vCPUs (AMD EPYC).", "Our DFT code, HSE06 single point with band energies (56 atoms, 12 k-points, bands at 3 k-points): 6.2 min on 16 vCPUs (AMD EPYC).", "Together these used 9.7 vCPU-hours."]}}